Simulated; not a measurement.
{"formula": "BaGe4O9", "space_group": "P321", "property": "surface energy and band edges", "of": {"face": "(0 1 -1 1)", "terminations": ["O, with O (out of 3 O) at 0.35 Å, 2 O (out of 3 O) at 0.61 Å, BaGeO at 1.26 Å, Ge at 1.54 Å, Ge at 1.64 Å, 2 O (out of 3 O) at 1.92 Å, GeO (out of GeO2) at 2.30 Å and BaGeO4 at 2.64 Å beneath it as cut", "O (out of GeO2), with O (out of 3 O) at 0.37 Å, O at 1.40 Å, O at 1.54 Å, Ge at 1.63 Å, O (out of 3 O) at 1.75 Å, GeO at 1.88 Å, 2 O (out of 3 O) at 2.01 Å, Ge at 2.13 Å, O at 2.23 Å and BaGeO at 2.66 Å beneath it as cut"]}, "method": {"name": "r²SCAN on a slab", "program": "dft"}, "notes": ["The cut isn't flat, but goes round some atoms.", "The cut breaks 9.2 Ba–O (2.79 to 3.22 Å) and 6.9 Ge–O (1.74 to 1.90 Å) bonds per nm², for the two new faces together.", "The slab's two sides differ, so its energy and stress are their means, and any pair of numbers is in the order of the terminations.", "The slab is bare and stoichiometric. A learned potential (PET-OMat) chose its cut.", "The remaining notes are on the crystal's structure and ground state.", "The gap in r²SCAN is typically 20 to 30% too narrow, by our tests."], "caution": "Some of these results are doubtful; see the notes after them.", "values": {"mean_surface_energy_J_per_m2": null, "ionisation_energy_eV": null, "electron_affinity_eV": null}, "structure": {"cell": {"a": 11.65, "c": 4.755}, "sites": [["Ba", "3e", 0.332, 0, 0], ["Ge", "1a", 0, 0, 0], ["Ge", "2d", "1/3", "2/3", 0.101], ["Ge", "3f", 0.821, 0, 0.5], ["Ge", "6g", 0.1498, 0.6625, 0.5916], ["O", "3f", 0.5179, 0, 0.5], ["O", "6g", 0.0636, 0.1518, 0.2352], ["O", "6g", 0.1115, 0.7868, 0.6916], ["O", "6g", 0.182, 0.5884, 0.8752], ["O", "6g", 0.2502, 0.5137, 0.3256]], "relaxed_in": "r²SCAN", "starting_structure": "a calculated one from the Materials Project", "slab": {"atoms": 210, "thickness_A": 21.5, "surface_cell": {"a": 11.65, "b": 12.58, "gamma": 62.4}}}, "ground_state": {"method": "r²SCAN", "program": "dft", "energy_above_hull_meV_per_atom": 0, "magnetic_order": "none"}, "notes_on_the_results": {"notes": ["As cut, the slab has an electric field inside, from a polar cut or from charge that passes between its sides, and it wasn't relaxed. Another termination of this face needn't have one. Such a field tilts a slab's levels, and makes its energy depend on its thickness. So its figures are unreliable, and none is given as a value."], "on_the_method": {"known_error": "None applies, since it gives no value."}}, "run_times": {"this_property": ["The learned potential PET-OMat, first guess at the structure, which DFT may not use (42 atoms): 12 s on 4 vCPUs (AMD EPYC).", "The learned potential PET-OMat, screening and relaxations of candidate slabs, 6 runs: from 2.6 min (at most 128 atoms, 1 face) to 8.7 min (at most 128 atoms, 9 faces) on 16 vCPUs, summing to 27 min.", "r²SCAN single point, 21 runs: from 59 s (84 atoms, 6 k-points, cell with vacuum) to 73 min (126 atoms, 25 k-points, cell with vacuum) on 16 vCPUs, summing to 5.2 h.", "r²SCAN single point, 5 runs (42 atoms): from 43 s (25 k-points) to 73 s (30 k-points) on 4 vCPUs (AMD EPYC), summing to 5.0 min.", "r²SCAN single point, 9 runs (cell with vacuum): from 13 min (126 atoms, 36 k-points) to 2.4 h (210 atoms, 25 k-points) on 32 vCPUs (AMD EPYC), summing to 11 h.", "r²SCAN relaxation in a fixed cell, 7 runs (cell with vacuum): from 5.7 min (84 atoms, 8 k-points, 6 steps) to 68 min (126 atoms, 12 k-points, 5 steps) on 16 vCPUs (AMD EPYC), summing to 4.5 h.", "r²SCAN relaxation in a fixed cell, 2 runs (cell with vacuum): 58 min (126 atoms, 4 k-points, 27 steps) and 4.0 h (210 atoms, 12 k-points, 10 steps) on 32 vCPUs (AMD EPYC).", "r²SCAN single point with band energies, 2 runs (126 atoms, 10 k-points, bands at 22 k-points, cell with vacuum): 25 to 37 min each on 16 vCPUs (Intel Xeon).", "r²SCAN single point with band energies, 2 runs (42 atoms, bands at 1 k-point): 49 s (16 k-points) and 69 s (20 k-points) on 4 vCPUs (Intel Xeon).", "r²SCAN single point with band energies (210 atoms, 25 k-points, bands at 14 k-points, cell with vacuum): 2.8 h on 32 vCPUs (AMD EPYC).", "HSE06 single point with band energies (42 atoms, 16 k-points, bands at 1 k-point): 2.8 min on 16 vCPUs (Intel Xeon).", "HSE06 single point, 2 runs (84 atoms, 6 k-points, cell with vacuum): 80 min to 2.0 h each on 16 vCPUs.", "HSE06 single point (126 atoms, 4 k-points, cell with vacuum): 7.5 h on 32 vCPUs (Intel Xeon).", "Together these used 1061 vCPU-hours.", "These runs were for 8 cuts of its faces together."]}}